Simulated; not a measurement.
{"formula": "Cu12Mo3O16(SO4)5", "space_group": "Pm", "property": "magnetic ground state among collinear orders", "method": {"name": "r²SCAN+U (U = 3 eV on Cu and 2.7 eV on Mo)", "program": "dft", "known_error": "It can choose the wrong order, or give one to a crystal that really has none, and on three antiferromagnets of divalent Cu in our tests, r²SCAN with a U made the strongest coupling 1.3 to 1.9 times the measured one. Its competing phases and elements may have used any of our builds. Put on one zero, their energies agreed within 0.13 meV per atom in nine of ten, but about one magnetic run in fifty ended in another state."}, "notes": ["The moments are spins alone, and a site's is that within a sphere whose radius is about 0.4 of its atom's shortest bond.", "A label such as Cu1 counts that element's sites, in the structure's order.", "In our tests on ten oxides and oxychlorides of divalent Cu, the gap in r²SCAN with a U missed measured ones by 0.4 eV on average, and was from 1.0 too narrow to 0.4 too wide."], "caution": "Some of these results are doubtful; see the notes after them.", "structure": {"cell": {"a": 7.398, "b": 6.786, "c": 13.426, "beta": 90.19}, "sites": [["Cu", "1a", 0, 0, 0], ["Cu", "1a", 0.1404, 0, 0.2146], ["Cu", "1a", 0.4694, 0, 0.8302], ["Cu", "1a", 0.6437, 0, 0.6175], ["Cu", "1b", 0.1574, 0.5, 0.5068], ["Cu", "1b", 0.4689, 0.5, 0.1158], ["Cu", "1b", 0.6633, 0.5, 0.3289], ["Cu", "1b", 0.9917, 0.5, 0.7277], ["Cu", "2c", 0.3173, 0.2507, 0.6676], ["Cu", "2c", 0.8146, 0.2546, 0.1577], ["Mo", "1a", 0.0608, 0, 0.4748], ["Mo", "1a", 0.5598, 0, 0.3577], ["Mo", "1b", 0.5657, 0.5, 0.8618], ["S", "1a", 0.4854, 0, 0.0703], ["S", "1a", 0.9883, 0, 0.7642], ["S", "1b", 0.0759, 0.5, 0.9755], ["S", "1b", 0.1417, 0.5, 0.2605], ["S", "1b", 0.6519, 0.5, 0.5726], ["O", "1a", 0.0106, 0, 0.3485], ["O", "1a", 0.0682, 0, 0.8655], ["O", "1a", 0.2855, 0, 0.0751], ["O", "1a", 0.3523, 0, 0.2931], ["O", "1a", 0.4215, 0, 0.6898], ["O", "1a", 0.5104, 0, 0.4839], ["O", "1a", 0.5527, 0, 0.9672], ["O", "1a", 0.7896, 0, 0.7636], ["O", "1a", 0.8551, 0, 0.5395], ["O", "1a", 0.923, 0, 0.1329], ["O", "1b", 0.0875, 0.5, 0.3657], ["O", "1b", 0.12, 0.5, 0.8691], ["O", "1b", 0.2095, 0.5, 0.6488], ["O", "1b", 0.246, 0.5, 0.0331], ["O", "1b", 0.3413, 0.5, 0.2498], ["O", "1b", 0.5881, 0.5, 0.4685], ["O", "1b", 0.603, 0.5, 0.9899], ["O", "1b", 0.7041, 0.5, 0.1875], ["O", "1b", 0.7747, 0.5, 0.8008], ["O", "1b", 0.8505, 0.5, 0.5806], ["O", "2c", 0.0555, 0.1774, 0.7114], ["O", "2c", 0.0672, 0.3225, 0.211], ["O", "2c", 0.1847, 0.217, 0.5077], ["O", "2c", 0.4446, 0.2833, 0.8266], ["O", "2c", 0.5553, 0.1765, 0.1225], ["O", "2c", 0.5786, 0.3233, 0.6241], ["O", "2c", 0.6845, 0.2165, 0.3268], ["O", "2c", 0.9669, 0.321, 0.0023]], "relaxed_in": "r²SCAN+U (U = 3 eV on Cu and 2.7 eV on Mo)", "starting_structure": "a calculated one from the Materials Project"}, "values": {"magnetic_order": "ferrimagnetic", "kind_of_order_is_decided_in_this_method": false, "net_moment_μB_per_formula_unit": 0.0, "site_moments_μB": {"Cu1": 0.71, "Cu2": 0.74, "Cu3": 0.71, "Cu4": 0.74, "Cu5": -0.72, "Cu6": -0.75, "Cu7": -0.71, "Cu8": -0.74, "Cu9": [0.71, -0.71], "Cu10": [0.71, -0.71], "O5": 0.18, "O7": 0.03, "O10": 0.16, "O11": -0.03, "O13": -0.17, "O16": -0.03, "O17": -0.04, "O18": -0.19, "O21": [0.02, -0.02], "O22": [0.03, -0.03], "O23": -0.04, "O24": 0.04, "O25": [0.04, -0.04], "O26": [0.03, -0.03], "O27": -0.04, "O28": 0.04}, "list_of_orders": [{"order": "spins opposed in half of the Cu3–Cu9 pairs at 2.98 Å, half of the Cu10–Cu7 pairs at 3.05 Å, half of the Cu8–Cu9 pairs at 3.05 Å, all of the Cu6–Cu7 pairs at 3.20 Å and none of the Cu1–Cu3 pairs at 4.16 Å", "energy_meV_per_magnetic_atom": -3.5}, {"order": "the ground state's order (spins opposed in half of the Cu3–Cu9 pairs at 2.98 Å, half of the Cu10–Cu7 pairs at 3.05 Å, half of the Cu8–Cu9 pairs at 3.05 Å, none of the Cu6–Cu7 pairs at 3.20 Å and none of the Cu1–Cu3 pairs at 4.16 Å)", "energy_meV_per_magnetic_atom": -3.3}, {"order": "spins opposed in none of the Cu3–Cu9 pairs at 2.98 Å, half of the Cu10–Cu7 pairs at 3.05 Å, all of the Cu8–Cu9 pairs at 3.05 Å, none of the Cu6–Cu7 pairs at 3.20 Å and all of the Cu1–Cu3 pairs at 4.16 Å", "energy_meV_per_magnetic_atom": -2.0}, {"order": "parallel spins", "energy_meV_per_magnetic_atom": 0}, {"order": "spins opposed in all of the Cu3–Cu9 pairs at 2.98 Å, none of the Cu10–Cu7 pairs at 3.05 Å, all of the Cu8–Cu9 pairs at 3.05 Å, none of the Cu6–Cu7 pairs at 3.20 Å and all of the Cu1–Cu3 pairs at 4.16 Å", "energy_meV_per_magnetic_atom": 0.8}]}, "ground_state": {"method": "r²SCAN+U", "program": "dft", "energy_above_hull_meV_per_atom": 10}, "notes_on_the_results": {"notes": ["By their coarse meshes of k-points, the list's energies can be several meV off.", "The magnetic order is undecided, since the lowest states are too close to rank with confidence. One of them has a net moment of 4.0 μB per formula unit, and the values are for another. Its opposed Cu moments are equal, as in an antiferromagnet, and it counts as ferrimagnetic only because no symmetry relates their sites. Spins are opposed in half of the Cu3–Cu9 pairs at 2.98 Å and in half of the Cu5–Cu9 pairs at 2.99 Å.", "This is the lowest state found from 48 collinear starts. The list's distances and energies, per Cu, are from rougher runs with fewer k-points, on the structure relaxed from parallel spins. With the full k-points, and relaxed only where that promised a gain, this state lies 3.3 meV per Cu below parallel spins. Relaxing this order promised next to no gain, so its structure is the one to which the parallel start relaxed. The order that is lowest in the list has no final run to set against this one, so the pattern of the opposed spins is in doubt. The list leaves out further states, from −0.3 up.", "The electrons with a U may settle in several states, and this is the lowest that a search found in this cell."]}}